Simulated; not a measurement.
{"formula": "HfTiZn4", "space_group": "Pmmm", "property": "magnetic moments under pressure", "method": {"name": "r²SCAN, from cells of slightly less and more volume with the shape and atoms relaxed, at 0 K", "program": "dft", "known_error": "In our tests of r²SCAN on three strongly magnetic metals, the net moment's fall with pressure was within 12% of the measured one in two of them, but three times too small in YFe₂, and in 29 crystals whose d ln m/d ln V was 1 or more, another meta-GGA found no magnetic order in half, and typically differed by a factor of two in the rest."}, "notes": ["The values leave out spin–orbit coupling.", "The remaining notes are on the crystal's structure and ground state.", "r²SCAN can give a metal moments that are too large, or that the real one lacks, and can choose the wrong order."], "values": {"log_moment_slope_with_log_volume": 2.56, "hydrostatic_bulk_modulus_GPa": 114}, "structure": {"cell": {"a": 3.007, "b": 4.261, "c": 7.386}, "sites": [["Hf", "1a", 0, 0, 0], ["Ti", "1g", 0, 0.5, 0.5], ["Zn", "2s", 0.5, 0, 0.3375], ["Zn", "2t", 0.5, 0.5, 0.1714]], "relaxed_in": "r²SCAN", "starting_structure": "a calculated one from the Alexandria database"}, "ground_state": {"method": "r²SCAN", "program": "dft", "energy_above_hull_meV_per_atom": 49, "magnetic_order": "antiferromagnetic"}, "notes_on_the_results": {"notes": ["With 2% less and more volume (steps of 0.02 in ln V), and the shape and atoms relaxed, in the same magnetic order, the pressure changes by +2.38 and −2.18 GPa, which is a bulk modulus of 114 GPa. Each 1% of volume changes a by 0.43%, b by 0.28% and c by 0.29%.", "The integral of the spin density's size, which is 0.16 μB per atom, changes by −4.81% when squeezed and by +5.42% when stretched, so d ln m/d ln V is 2.56."]}, "run_times": {"this_property": ["r²SCAN relaxation in a fixed cell, 6 runs (12 atoms, 480 k-points, spin-polarised): from 36 s (2 steps) to 77 s (3 steps) on 16 vCPUs (Intel Xeon), summing to 5.5 min."]}}